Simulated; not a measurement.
{"formula": "SmPd2Ge2", "space_group": "I4/mmm", "property": "surface energy and work function", "of": {"face": "(1 0 3)", "termination": "Pd, with Ge at 0.30 Å beneath it as cut"}, "method": {"name": "r²SCAN on a slab", "program": "our DFT code", "known_error": "In our r²SCAN tests, work functions were 0.2 eV too low on average and up to 0.7 (37 faces of 16 crystals), and five elements' mean surface energies within 21% of measurement; compounds' are untested."}, "notes": ["The surface stress is rough: in our test on one face of a metal, it went from 0.8 to 1.9 N/m with the mesh and the thickness.", "The slab is bare and stoichiometric. A learned potential (PET-OMat) chose its cut and starting positions, from which r²SCAN relaxed it. A reconstruction may have been missed, and no other thickness was tried.", "The remaining notes are on the crystal's structure and ground state.", "Sm is calculated as trivalent, with its 4f electrons held in the core, so their moment and levels are left out. Its PAW file is pslibrary's, regenerated with an added f projector that was set by agreement with VASP."], "caution": "The crystal's structure or ground state is in some doubt; see the notes after the results.", "structure": {"cell": {"a": 4.276, "c": 10.142}, "sites": [["Sm", "2a", 0, 0, 0], ["Pd", "4d", 0, 0.5, 0.25], ["Ge", "4e", 0, 0, 0.3792]], "relaxed_in": "r²SCAN", "starting_structure": "a calculated one from the Materials Project", "slab": {"atoms": 30, "thickness_A": 15.9, "surface_cell": {"a": 4.28, "b": 8.45, "gamma": 104.7}}}, "values": {"surface_energy_J_per_m2": 1.06, "work_function_eV": 4.11, "tensile_surface_stress_averaged_over_directions_N_per_m": 1.3, "outer_atoms_move_out_from_slab_middle_A": {"Pd": -0.39}}, "ground_state": {"method": "r²SCAN", "program": "our DFT code", "energy_above_hull_meV_per_atom": 0, "magnetic_order_without_4f_moments": "none"}, "notes_on_the_results": {"notes": ["The cut breaks 17.2 Sm–Pd (3.32 Å), 11.4 Sm–Ge (3.26 Å), 5.7 Pd–Ge (2.51 Å), 5.7 Pd–Pd (3.02 Å) and 2.9 Ge–Ge (2.45 Å) bonds per nm², for the two new faces together.", "The remaining notes are on the crystal's structure and ground state.", "Learned potentials relaxed some other structures of this formula and put them higher, and DFT didn't calculate them, so one may still be lower."]}, "run_times": {"this_property": ["The learned potential PET-OMat, first guess at the structure, which DFT may not use (5 atoms): 9 s on 4 vCPUs (AMD EPYC).", "The learned potential PET-OMat, screening and relaxations of candidate slabs, 3 runs (at most 112 atoms): from 21 s (1 face) to 2.6 min (13 faces) on 16 vCPUs (AMD EPYC), summing to 3.6 min.", "Our DFT code, r²SCAN relaxation in a fixed cell, 5 runs (cell with vacuum): from 19 s (15 atoms, 81 k-points, 4 steps) to 1.7 min (40 atoms, 36 k-points, 5 steps) on 16 vCPUs (Intel Xeon), summing to 5.7 min.", "Our DFT code, r²SCAN single point, 6 runs: from 33 s (10 atoms, 1,183 k-points) to 1.9 min (30 atoms, 91 k-points, cell with vacuum) on 16 vCPUs (Intel Xeon), summing to 7.0 min.", "Our DFT code, r²SCAN single point, 4 runs: from 26 s (5 atoms, 13×13×13 k-mesh) to 2.0 min (5 atoms, 2,275 k-points) on 4 vCPUs (Intel Xeon), summing to 5.6 min.", "Together these used 4.7 vCPU-hours.", "These runs were for 5 cuts of its faces together."]}}